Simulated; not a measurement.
{"formula": "Bi6GeTe10", "space_group": "R-3m", "property": "point defect", "of": {"defect": "Te vacancy", "site": ["Te", "6c", 0, 0, 0.1809]}, "method": {"name": "HSE06 supercell at one k-point, with the atoms held where r²SCAN+rVV10 left them after a search in PBEsol, and corrected for its size", "program": "VASP 6.6.1, with our DFT code for the band gap and the permittivities, and pydefect 0.10.1 for the correction", "known_error": "Seven anion vacancies' levels were 0.5 eV from measured ones on average."}, "notes": ["The remaining notes are on the crystal's structure and ground state.", "Without spin–orbit coupling, the gap in r²SCAN+rVV10 of a compound of Pb, Bi or Po can be far wider than the real one, as it is in PbTe and Bi₂Te₃.", "With spin–orbit coupling a gap in r²SCAN+rVV10 is usually too narrow, so it needn't be nearer the real one than the gap without."], "caution": "Some of these results are doubtful; see the notes after them.", "structure": {"cell": {"a": 4.37, "c": 104.72}, "sites": [["Bi", "6c", 0, 0, 0.2365], ["Bi", "6c", 0, 0, 0.2979], ["Bi", "6c", 0, 0, 0.4693], ["Ge", "3a", 0, 0, 0], ["Te", "6c", 0, 0, 0.0519], ["Te", "6c", 0, 0, 0.1164], ["Te", "6c", 0, 0, 0.1809], ["Te", "6c", 0, 0, 0.349], ["Te", "6c", 0, 0, 0.4137]], "relaxed_in": "r²SCAN+rVV10", "starting_structure": "a guess, made by putting other elements into another crystal's structure, and relaxing or resizing it with learned potentials"}, "values": {"host_band_gap_eV": 0.92, "stable_charges": [2, 0, -2], "further_charges_may_be_stable": true, "transition_levels": [{"charges": "+2/0", "above_valence_band_eV": 0.31, "below_conduction_band_eV": 0.61}, {"charges": "0/-2", "above_valence_band_eV": 0.86, "below_conduction_band_eV": 0.06}]}, "ground_state": {"method": "r²SCAN+rVV10", "program": "our DFT code", "energy_above_hull_meV_per_atom": 7, "magnetic_order": "none"}, "notes_on_the_results": {"notes": ["Charges from +2 to −2 were calculated, in a supercell of 68 atoms whose images lie 8.7 Å apart. There, at one mean-value k-point, away from Γ, VASP relaxed 15 defect structures with PBEsol, and then, with r²SCAN+rVV10, the best at each charge that the defect held. A relaxation stops, often at its first step in the second functional, once it is predicted to gain under 4 meV more in the first or 8 meV in the second, and that gain is counted. One that runs out of steps may have up to 50 meV left. The size correction (after Kumagai and Oba) uses a static permittivity taken as 26 to over 200 by axis. In our DFT code's perturbation theory with r²SCAN a polar vibration is too near zero in frequency to fix the permittivity, and that vibration is taken as real and very soft. Of three sites it is on the one that is lowest at a charge of +2, by 0.14 and 0.18 eV in PBEsol. Its other charges were started only there, and on another site its levels may differ. Of the five sites that Te has, only three were calculated.", "VASP then ran HSE06 on five of the defect's structures and on the perfect cell, with the atoms held. Those are the states that were stable in r²SCAN or might become so, and the hybrid hasn't tested any other charge. The valence-band top is the perfect cell's highest level, moved by r²SCAN's step from its k-point to the true top, and the gap of 0.9 eV is HSE06's by our DFT code. Spin–orbit coupling is left out, and may narrow that gap by up to about 1 eV.", "As the Fermi level rises through the gap, the defect's charge goes from +2 to 0, then −2. (+2/0) lies 0.31 eV above the valence-band top and 0.61 eV below the conduction-band bottom. It takes more than one electron at once (negative U), and there the charge +1 lies 0.12 eV higher. (0/−2) lies 0.86 eV above the valence-band top and 0.06 eV below the conduction-band bottom. It takes more than one electron at once, but there the charge −1 lies 0.04 eV higher, so near that a negative U isn't shown.", "Counting from the valence-band top, the study from r²SCAN+rVV10's energies, in the same gap, has (+2/0) at 0.30 eV; (0/−2) at 0.74 eV.", "At a charge of +2, its 3 nearest Bi (at first 3.06 Å away) move about 0.1 Å outwards. At a charge of 0, its 3 nearest Bi (at first 3.06 Å away) move by up to 0.3 Å outwards and 0.4 Å inwards. At a charge of −2, its 3 nearest Bi (at first 3.06 Å away) move by 0.1 to 0.5 Å inwards.", "That near the conduction-band bottom, and at so high a charge, (0/−2) may not lie in the gap at all, given the error of the correction for the cell's size. Not every starting structure settled in the search for a distortion that traps an electron at a charge of +2, so a lower state at a charge of +1 may have been missed."]}, "run_times": {"this_property": ["Our DFT code, r²SCAN single point, 2 runs (17 atoms): 13 s (49 k-points) and 19 s (100 k-points) on 4 vCPUs (AMD EPYC).", "Our DFT code, r²SCAN single point with band energies (17 atoms, 49 k-points, bands at 35 k-points): 15 s on 16 vCPUs (AMD EPYC).", "Our DFT code, r²SCAN single point with band energies (17 atoms, 49 k-points, bands at 3 k-points): 13 s on 4 vCPUs (AMD EPYC).", "Our DFT code, HSE06 single point with band energies (17 atoms, 49 k-points, bands at 6 k-points): 4.8 min on 32 vCPUs (Intel Xeon).", "Our DFT code, r²SCAN single point with band energies (17 atoms, 49 k-points, bands at 4 k-points): 23 s on 4 vCPUs (Intel Xeon).", "Our DFT code, r²SCAN DFPT Γ-point phonons, permittivity and Born charges with their ground state (17 atoms, 100 k-points, 675-point k-mesh for the density and further k-points of its own for the field's response): 6.0 min on 32 vCPUs (Intel Xeon).", "Our DFT code, r²SCAN DFPT Γ-point phonons with their ground state (17 atoms, 361 k-points): 5.6 min on 16 vCPUs (AMD EPYC).", "pydefect, finite-size charge corrections, 22 runs: 2 to 8 s each on 4 vCPUs (AMD EPYC), summing to 78 s.", "Its runs, timed or not, include those on the perfect crystal, and the semilocal search for the defect's structures."]}}